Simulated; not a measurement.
{"property": "capture of carriers at a defect's level", "host": "monoclinic HfO₂", "formula": "HfO2", "space_group": "P2_1/c", "defect": "C on a site of O next to F on a site of O", "symbol": "C_O–F_O", "level": "(+1/0)", "lies_on": "site 1 of O's 2 kinds (4 Hf at a mean 2.20 Å in the crystal) and site 2 of O's 2 kinds (3 Hf at a mean 2.08 Å in the crystal)", "series": ["Capture at the levels of C_O–F_O in monoclinic HfO₂", "Capture at the (+1/0) level of C_O in monoclinic HfO₂, alone and with a neighbouring defect", "Capture at the (+1/0) level of F_O in monoclinic HfO₂, alone and with a neighbouring defect"], "method": "Every value is calculated by DFT, and not measured, in our plane-wave PAW DFT code. Each is under its method's name: the screened hybrid HSE06; DD-r²SCAN, which is r²SCAN with a share of 1/ε∞ = 0.22 of unscreened exact exchange; the middle-range hybrid HISS; or plain r²SCAN, whose gap is too narrow. The cell has 144 sites, on r²SCAN's lattice, with one mean-value k-point and smooth cutoffs centred on 510 eV (HSE06 and HISS) and 570 eV (DD-r²SCAN and r²SCAN). Each charge's start came from a search of many sites, shapes and spins in r²SCAN and HSE06, on an earlier build. HSE06 relaxed those starts. To find two states that a downhill path joins, one charge's structure is then given the other charge and relaxed. Each method relaxed both states at those spins, and followed each along the line through the minima, with closed shells kept unpolarised. Lower electronic states were searched for at both minima's structures, and not at the other points. The points take a looser SCF tolerance than the default, which moved a test's energy by under 0.2 meV. Where the carrier leaves its orbital on the defect, the difference of the two curves is extended as a straight line. Levels have Kumagai and Oba's correction (Phys. Rev. B 89, 195205), and count from that method's own band edges. The ions beyond the cell are added, as a second vibration that a point charge displaces, to the relaxation energies, Huang–Rhys factors, light, barriers and cross-sections. Cross-sections follow Alkauskas, Yan and Van de Walle (Phys. Rev. B 90, 075202), on each method's anharmonic curves. All take HSE06's electron–phonon coupling with the bands within 26 meV of the edge, uncorrected for the cell's charge, and a point charge's Sommerfeld factor at HSE06's harmonic mean mass. That analysis is by our own code. There is no spin–orbit coupling, dispersion term, vibrational entropy or narrowing of the gap by vibrations.", "lab_check": {"result": "This kind missed most of the marks that were set before it was compared with measurements. Only its levels passed. The figures are HSE06's, mostly for Si, Ge and GaN, and no gate oxide or silicon nitride was checked.", "levels": "Passed in HSE06 and DD-r²SCAN, and missed in the other two. 55 of 57 were found, and missed by 0.13 eV on average (10% of the gap), and by up to 0.67. DD-r²SCAN's missed by 0.13, HISS's by 0.18 and r²SCAN's by 0.28. Differences within a host missed by 0.14 eV, which is 90% of their mean size, though those over 0.2 eV had the right sign in 93% of pairs. The only three in oxides (Ga₂O₃ and ZnO) were all about 0.4 eV too shallow (34 to 71% of their depth). HSE06's gaps of GaN and AlN are 8% too narrow, and the other hybrids' 5 to 16% too wide. Oxides' gaps may be further off.", "relaxation_energies": "Missed. 20 were too large by 0.17 eV on average (53% of the measured mean), as an offset and not a factor, and the other hybrids' were larger still. In GaN about 0.07 eV of that comes from how the measured ones are defined. Changes within a host were good to 28%, and those over 0.1 eV had the right sign in 96% of pairs. Ten phonon energies were 37% too low, largely as they leave out the ions beyond the cell.", "light": "Missed. All 16 energies were too low, by 0.45 eV on average (17%; DD-r²SCAN's missed by 12% and HISS's by 11%) and by up to 1.3 in ZnO, though changes over 0.2 eV within a host all had the right sign. Ten widths in GaN were within 11% on average, but their order was unreliable.", "cross_sections": "Missed badly. 30 of 44 got a value. The 16 that release under three times their relaxation energy were off by a median factor of 10, and by up to 10⁵. The other 14 were off by a median factor of about 6,000, and by up to 10¹⁰ or more, nearly all too low, as were all 7 at attractive centres.", "barriers": "Missed. The cross-sections' own had a value for only 11, which missed by 0.02 eV on average, or as much as their size. Of the 16 classical barriers on the curves, 8 were under 0.1 eV, and the rest were 0.12 to 2.3 eV. So a high barrier or a small cross-section here doesn't show that the real capture is slow."}, "known_error": "A random sample, of 69 levels of 25 defects, was repeated in HSE06 in a cell about twice as large, at one k-point. In gaps over 2 eV the levels moved by 0.3% of the gap on average, the relaxation energies by 1.5% of their mean and the barriers by 5% of theirs. In narrower gaps those were 1.3%, 7% and 27%, the last mostly in a few cases. Cross-sections typically moved under twofold, but at worst by over 10⁵ (in Ge). By the later, fuller set of those repeats, about one in nine distances between the minima, and one in seven Huang–Rhys factors, moved by 10% or more. Searching 26 crossings in all coordinates changed their barriers by about 20% of their mean, and lowered 5 by over 0.1 eV. In a small cell, VASP's HSE06 repeated 172 sums of the two relaxation energies to 0.3% of their mean in the wider gaps, and to 0.5% in the narrower. In one more it ended in another electronic state, and was 55% higher. A barrier that rests on an extended curve is rough. Searching 61 defects again, with three times the random moves, found a lower state at 7 of their 183 stable charges (4%).", "definitions": "Q is the mass-weighted distance along the straight line from the higher charge's minimum (x = 0) to the lower's (x = 1). A charge's relaxation energy is its energy at the other's structure above its own minimum. Its phonon energy is from the cell's curvature along Q about that minimum, and its Huang–Rhys factor counts the phonons in its relaxation. A barrier on the curves is the least classical energy at which the two states meet, with the carrier at its band's edge. Tunnelling or a crossing off the line can make a real activation energy far lower, and a repulsive centre's field adds to it. Marcus's is (released − λ)²/4λ, for the mean relaxation energy λ, where the two are within twofold. A capture is inverted if it releases more than the final charge's relaxation energy. Light's energies are vertical ones, between the level and that band's edge. They're given where they lie in the gap and both charges keep the carrier on the defect, and don't show that it glows. A width is at half height, for a Gaussian. It takes one vibration along the line for all those in the cell, and so is narrower than they would give wherever soft and stiff ones both take part. A cross-section is for direct capture by many phonons alone, into one final structure, and is the coefficient over √(3kT/m), with the density-of-states mass. It leaves out capture through excited or hydrogen-like states, other vibrations, Auger capture and light, so a real one can be far larger. The carrier is taken to be in its band, though many oxides trap holes by themselves. A host's atom between the sites, with an empty site beside it, has sometimes just swung aside by about 1 Å, with its bonds whole. A small v is a vacancy.", "notes_with_values_in_HSE06_unless_they_name_another_method": ["In this host HSE06 traps a hole with no defect, about 0.11 eV from its band's edge. So a defect binds one only by as much as its level is deeper than that.", "Some of these results are doubtful; see the notes after them."], "band_gap_eV": {"HSE06": 5.72, "DD-r²SCAN": 6.58, "HISS": 6.58, "r²SCAN": 4.59}, "level_above_valence_band_eV": {"HSE06": 2.8, "DD-r²SCAN": 3.06, "HISS": 3.29, "r²SCAN": 1.84}, "distance_between_the_minima_u½Å": {"HSE06": 5.79, "DD-r²SCAN": 5.69, "HISS": 5.57, "r²SCAN": 5.71}, "longest_move_of_an_atom_Å": {"HSE06": 0.77, "DD-r²SCAN": 0.75, "HISS": 0.72, "r²SCAN": 0.75}, "part_of_each_relaxation_energy_from_ions_beyond_the_cell_eV": 0.28, "states": [{"charge": 1, "net_spin_μB": 0, "structure_in_HSE06": "One C lies 0.30 Å from a 4-fold site of O, with 1 O at 1.55 Å and 4 Hf at 2.13 to 2.25 Å. One F lies on a 3-fold site of O, with 3 Hf at 2.13 to 2.34 Å and 5 O at 2.47 to 2.75 Å. Those two atoms are 3.19 Å apart. Of the host's other atoms, these have drawn together: Hf–O from 3.57 to 2.66 Å. Of the host's other atoms, these have drawn apart: Hf–O from 2.05 to 2.84 Å.", "relaxation_energy_eV": {"HSE06": 2.03, "DD-r²SCAN": 2.03, "HISS": 2.09, "r²SCAN": 1.73}, "phonon_energy_meV": {"HSE06": 37, "DD-r²SCAN": 37, "HISS": 40, "r²SCAN": 34}, "Huang_Rhys_factor": {"HSE06": 51.0, "DD-r²SCAN": 50.0, "HISS": 49.0, "r²SCAN": 46.0}}, {"charge": 0, "net_spin_μB": 1, "structure_in_HSE06": "One C lies on a 4-fold site of O, with 4 Hf at 2.17 to 2.26 Å and 5 O at 2.50 to 2.78 Å. One F lies on a 3-fold site of O, with 3 Hf at 2.14 to 2.33 Å and 5 O at 2.51 to 2.74 Å. Those two atoms are 3.00 Å apart.", "relaxation_is_a_rough_one_from_an_extended_curve_in": "HSE06, DD-r²SCAN, HISS and r²SCAN", "relaxation_energy_eV": {"HSE06": 3.47, "DD-r²SCAN": 3.71, "HISS": 3.85, "r²SCAN": 3.33}, "phonon_energy_meV": {"HSE06": 36, "DD-r²SCAN": 36, "HISS": 37, "r²SCAN": 35}, "Huang_Rhys_factor": {"HSE06": 93.0, "DD-r²SCAN": 98.0, "HISS": 99.0, "r²SCAN": 91.0}}], "electron_capture": {"reaction": "C_O–F_O(+1) + e⁻ → C_O–F_O(0)", "centre": "attractive", "energy_released_eV": {"HSE06": 2.92, "DD-r²SCAN": 3.52, "HISS": 3.29, "r²SCAN": 2.74}, "barrier_rests_on_an_extended_curve_in": "HSE06, DD-r²SCAN, HISS and r²SCAN", "barrier_on_the_curves_eV": {"HSE06": 0.05, "DD-r²SCAN": 0.0, "HISS": 0.04, "r²SCAN": 0.05}, "Marcus's_barrier_eV": {"HSE06": 0.0, "DD-r²SCAN": 0.04, "HISS": 0.01, "r²SCAN": 0.0}, "absorbed_light_that_frees_the_carrier_eV": {"HSE06": 4.95, "DD-r²SCAN": 5.55, "HISS": 5.37, "r²SCAN": 4.47}, "doubts_on_the_cross_section": "A value over 2.7e-14 cm² passes what s-wave scattering allows at 300 K, so it only shows that the capture is very fast.", "direct_multiphonon_cross_section_at_300_K_cm²": {"HSE06": 2.2e-14, "DD-r²SCAN": 7.8e-14, "HISS": 2.5e-14, "r²SCAN": 1.8e-14}, "its_range_among_the_hybrids_in_decades": 0.5, "in_HSE06": {"coupling_eV_per_u½Å": 0.012, "coupling_taken_at": "C_O–F_O(0)", "Sommerfeld_factor_at_300_K": 10.0, "coefficient_at_300_K_cm³_per_s": 2.1e-07, "cross_section_cm²": {"150 K": 2.9e-14, "450 K": 1.8e-14}, "its_activation_energy_near_300_K_eV": -0.01}}, "hole_capture": {"reaction": "C_O–F_O(0) + h⁺ → C_O–F_O(+1)", "centre": "neutral", "energy_released_eV": {"HSE06": 2.8, "DD-r²SCAN": 3.06, "HISS": 3.29, "r²SCAN": 1.84}, "barrier_on_the_curves_eV": {"DD-r²SCAN": "not found, as the level stops moving", "HISS": "not found, as the level stops moving", "r²SCAN": 0.01}, "Marcus's_barrier_eV": {"HSE06": 0.0, "DD-r²SCAN": 0.0, "HISS": 0.01, "r²SCAN": 0.05}, "emitted_light_eV": {"HSE06": 0.77, "DD-r²SCAN": 1.03, "HISS": 1.2, "r²SCAN": 0.11}, "its_width_at_0_K_eV": {"HSE06": 0.42, "DD-r²SCAN": 0.45, "HISS": 0.43}, "doubts_on_the_cross_section": "In HSE06 the curves cross close to the minimum at which the coupling was taken, where a coupling that is linear in the move vanishes, so the cross-section may be off tenfold or more, mostly by being too small.", "direct_multiphonon_cross_section_at_300_K_cm²": {"HSE06": 5.2e-19}, "in_HSE06": {"coupling_eV_per_u½Å": 0.016, "coupling_taken_at": "C_O–F_O(0)", "Sommerfeld_factor_at_300_K": 1.0, "coefficient_at_300_K_cm³_per_s": 3.5e-12, "cross_section_cm²": {"150 K": 3.5e-19, "450 K": 1e-18}, "its_activation_energy_near_300_K_eV": 0.03}}, "agreement_between_methods": {"the_level_lies": {"in the gap's lower half": "HSE06, DD-r²SCAN and r²SCAN", "in the gap's upper half": "HISS"}, "the_lower_barrier_on_the_curves_is": {"the electron's": "HSE06", "neither, within 0.05 eV or both too high": "r²SCAN"}, "the_electron's_capture_is": {"not inverted": "HSE06, DD-r²SCAN, HISS and r²SCAN"}, "the_hole's_capture_is": {"inverted": "HSE06, DD-r²SCAN, HISS and r²SCAN"}, "range_of_λ_among_the_hybrids_as_percent_of_its_mean": 8}, "atoms_in_HSE06": {"orbital_that_takes_the_carrier": "By Löwdin's projections at x = 0.43 and one k-point, which can make like atoms differ, it has 41% on C1 (mostly p), 20% on O1 (mostly p), 13% on Hf6 (mostly d) and 5% on Hf7 (mostly d), and 2% on the half of the atoms that is furthest from the defect.", "bonds_and_near_distances_that_change_most_Å_from_+1_to_0": ["C1–O1 1.550 → 2.495", "Hf5–O1 2.662 → 3.466", "Hf7–O1 2.837 → 2.056", "Hf7–O8 2.051 → 2.176", "Hf4–O7 2.092 → 2.213", "Hf7–O9 2.156 → 2.267"], "columns": "atom | place at x = 0, in Å from the defect's middle | move to x = 1, in Å | moments at x = 0 and 1, in μB | Bader charges likewise", "nearest_atoms": ["C1 | -1.08 1.10 -0.41 | 0.31 0.01 0.08 | 0.00 0.52 | -1.16 -1.62", "F1 | 1.08 -1.10 0.41 | 0.02 -0.03 -0.02 | 0.00 0.00 | -0.81 -0.82", "O1 | -2.31 0.56 -1.18 | -0.76 0.12 -0.04 | 0.00 0.09 | -1.18 -1.34", "Hf1 | 2.82 0.09 0.66 | 0.01 0.00 0.00 | 0.00 0.01 | 2.78 2.77", "Hf2 | -2.37 -0.03 0.85 | 0.02 0.07 -0.13 | 0.00 0.05 | 2.63 2.65", "Hf3 | -0.21 -2.69 1.15 | -0.02 0.03 -0.01 | 0.00 0.00 | 2.79 2.79", "Hf4 | -1.84 2.38 -2.06 | -0.06 -0.16 0.10 | 0.00 0.08 | 2.67 2.69", "Hf5 | 0.16 -0.33 -1.60 | 0.06 -0.01 -0.02 | 0.00 0.04 | 2.70 2.68", "Hf6 | -0.22 2.59 1.04 | 0.03 0.06 0.05 | 0.00 0.10 | 2.71 2.66", "O2 | -1.16 -1.66 -0.47 | -0.03 0.03 -0.05 | 0.00 0.00 | -1.40 -1.41", "O3 | 1.95 0.67 -1.20 | 0.06 -0.04 -0.02 | 0.00 0.01 | -1.37 -1.36", "O4 | 0.62 -1.88 2.95 | -0.01 0.01 -0.02 | 0.00 0.00 | -1.36 -1.36", "O5 | -1.27 3.81 -0.59 | -0.04 -0.05 0.04 | 0.00 0.00 | -1.40 -1.40", "O6 | 1.58 -3.62 1.35 | -0.02 -0.01 0.01 | 0.00 0.00 | -1.36 -1.36", "O7 | -0.80 3.78 -3.21 | -0.04 -0.04 0.05 | 0.00 0.00 | -1.40 -1.41", "Hf7 | -4.93 -0.48 -1.51 | 0.14 0.08 0.02 | 0.00 0.01 | 2.75 2.77", "O8 | -6.41 -1.53 -0.56 | 0.02 0.01 0.03 | 0.00 0.00 | -1.38 -1.41", "O9 | -5.97 -1.46 -3.13 | 0.02 0.02 -0.01 | 0.00 0.00 | -1.40 -1.41"]}, "curves_in_HSE06": {"columns": "x | Q in u½Å | the cell's energy in eV above its own minimum, of C_O–F_O(+1) | of C_O–F_O(0). Brackets mark a point that the curve leaves out, as one charge's electrons are changing their state there or before it, and a dash one that wasn't obtained.", "points": ["-0.52 | -2.98 | 2.644 | (5.546)", "-0.41 | -2.35 | 1.446 | (4.347)", "-0.29 | -1.69 | 0.640 | (3.539)", "-0.19 | -1.09 | 0.233 | (3.129)", "0.00 | 0.00 | 0.000 | (2.869)", "0.14 | 0.83 | 0.088 | 2.551", "0.29 | 1.65 | 0.296 | 1.922", "0.43 | 2.48 | 0.559 | 1.302", "0.57 | 3.31 | 0.840 | 0.777", "0.71 | 4.14 | 1.123 | 0.370", "0.86 | 4.96 | 1.417 | 0.100", "1.00 | 5.79 | 1.745 | 0.000", "1.17 | 6.79 | 2.192 | 0.170", "1.32 | 7.67 | 2.832 | 0.608", "1.48 | 8.55 | (3.919) | 1.516", "1.59 | 9.21 | – | 2.636"]}, "host_crystal": {"primitive_cell_Å": ["5.1136 0.0000 -0.0068", "0.0000 5.1816 0.0000", "-0.8647 0.0000 5.2237"], "supercell_matrix": [[-1, 2, -1], [1, 2, 1], [2, -1, -1]], "nearest_image_Å": 12.4, "means_over_directions_in_r²SCAN": {"optical_permittivity": 4.55, "static_permittivity": 17.6, "mean_longitudinal_optical_phonon_meV": 83}, "masses_of_one_band_and_valley_in_HSE06": {"electron": {"density_of_states": 1.6, "harmonic_mean": 1.3}, "hole": {"density_of_states": 3.1, "harmonic_mean": 2.7}}}, "notes_on_the_results": {"notes_with_values_in_HSE06_unless_they_name_another_method": ["C_O–F_O(+1) is never the lowest charge (a negative U), by at least 0.20 eV: +2 and -1 are equal at 2.75 eV from the valence band's edge, though their lowest states and its own aren't all on one kind of site.", "In r²SCAN the search's lowest C_O–F_O(+1) had a net spin of 2 μB, but that method's values here are at HSE06's spin.", "At the other charge's structure C_O–F_O(+1) has a lower electronic state than the one whose values are given: by 0.63 eV in HSE06 (net spin 2 μB), 0.84 eV in DD-r²SCAN (net spin 2 μB), 0.79 eV in HISS (net spin 2 μB) and 0.62 eV in r²SCAN (net spin 2 μB).", "This C_O–F_O(0) lies 0.06 eV above the lowest that was found at that charge. The level between the two charges' lowest states is at 2.74 eV from the valence band's edge.", "C_O–F_O(0) is never the lowest charge (a negative U), by at least 0.19 eV: +2 and -1 are equal at 2.75 eV from the valence band's edge, though their lowest states and its own aren't all on one kind of site.", "In HSE06, DD-r²SCAN, HISS and r²SCAN an atom moves by over 0.6 Å, so one straight vibration describes the change only roughly.", "In DD-r²SCAN and HISS the level stops moving along the line before it reaches the valence band. An excited state, which an extended curve may follow, or other motions could still take it there, so this doesn't show that holes are captured slowly."]}, "run_times": ["HSE06 relaxation and search for lower electronic states in our DFT code, 3 runs (144 atoms): 34 to 50 s each on one H100.", "HSE06 in our DFT code: both charges' relaxations, the points of both curves, and the searches for lower electronic states (144 atoms): 359 s on one H100.", "HSE06 relaxation of the perfect supercell, and band edges in the primitive cell, in our DFT code (144 atoms): 19 s on one H200.", "HSE06 electron–phonon couplings with the band edges in our DFT code (144 atoms): 139 s on one H100.", "DD-r²SCAN in our DFT code: both charges' relaxations, the points of both curves, and the searches for lower electronic states (144 atoms): 491 s on one H100.", "DD-r²SCAN relaxation of the perfect supercell, and band edges in the primitive cell, in our DFT code (144 atoms): 26 s on one H200.", "HISS in our DFT code: both charges' relaxations, the points of both curves, and the searches for lower electronic states (144 atoms): 514 s on one H100.", "HISS relaxation of the perfect supercell, and band edges in the primitive cell, in our DFT code (144 atoms): 49 s on one H200.", "r²SCAN in our DFT code: both charges' relaxations, the points of both curves, and the searches for lower electronic states (144 atoms): 2,156 s on 32 vCPUs (AMD EPYC 9755).", "r²SCAN relaxation of the perfect supercell, and band edges in the primitive cell, in our DFT code (144 atoms): 21 s on 32 vCPUs (AMD EPYC)."]}